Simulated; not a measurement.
{"formula": "Rb2BaNpS4", "space_group": "P2/m", "property": "orbital make-up of the electronic states", "method": {"name": "r²SCAN+rVV10, with Löwdin's projections of the states", "program": "our DFT code", "known_error": "In our tests on 61 crystals, our DFT code and VASP agreed within 0.05 eV on a centre and 1 point on a share nine times in ten, but another choice of orbitals often changes a share by 10 to 60% of itself, and typically moves a centre by 0.1 eV, or by 0.3 for an early metal's d and 0.7 for a metal's p."}, "notes": ["Our DFT code projects the states on free atoms' orbitals, made orthogonal by Löwdin's method, and our own script averages over energy, so counts and shares are approximate.", "A shell's centre is the mean energy of the middle 80% of its filled states, over all its element's atoms, and its marks are the means around their 10% and 90% points. Its count includes its share of the bonds, so a formally empty shell has one too.", "Energies are from the valence-band top, and states are counted down to −12 eV, or −17 for Rb 4p, Ba 5p, Np 6d and S 3p. A shell may have gaps between its marks, so its centre is a mean and needn't be a level. Weight in a distant band can pull a mark far out, and the centre too.", "In reality the 5f states of Np are much changed by spin–orbit coupling and by correlation, which are left out, so their figures are only a rough guide.", "The shares of the highest filled and the lowest empty state are means over any states that are degenerate with them. Those within 0.3 eV can differ, since a flatter band nearby can outweigh that state.", "The rest of the states lies in shells that aren't named, such as most elements' outer s, or in no orbital, as between the atoms. Most metals' empty p shells aren't projected on, so their neighbours' counts and shares take in part of that weight.", "The empty d shell of Ba is projected on for the shares, and not for the counts.", "The d shells of Ba and Np are wide enough to take in part of the neighbours' states, so their weight in the filled states can be too high.", "These states are calculated without spin–orbit coupling, which would split Ba 5p and Rb 4p.", "The remaining notes are on the crystal's structure and ground state.", "A partly filled 5f shell has several states in r²SCAN, and a calculation can end in one that is up to 0.1 eV per atom above the lowest, with another gap and another ranking of the magnetic orders.", "The ground state's moments on neptunium are the spins alone, without the orbital moments that spin–orbit coupling brings. The real moments on neptunium, and their order, may be quite different, or they may vanish.", "r²SCAN puts the filled 5f levels of neptunium too high and the empty ones too low, so the real gap may be much wider than r²SCAN's.", "r²SCAN+rVV10 can choose the wrong magnetic order, or give one to a crystal that really has none."], "caution": "The crystal's structure or ground state is in some doubt; see the notes after the results.", "structure": {"cell": {"a": 7.663, "b": 4.262, "c": 7.925, "beta": 107.99}, "sites": [["Rb", "1a", 0, 0, 0], ["Rb", "1e", 0.5, 0.5, 0], ["Ba", "1f", 0, 0.5, 0.5], ["Np", "1g", 0.5, 0, 0.5], ["S", "2m", 0.2771, 0, 0.7009], ["S", "2n", 0.2954, 0.5, 0.3055]], "relaxed_in": "r²SCAN+rVV10", "starting_structure": "a calculated one from the Alexandria database"}, "values": {"filled_shells": {"Rb 4p": {"electrons_per_atom": 6.0, "centre_eV": -10.81, "lower_mark_eV": -11.6, "upper_mark_eV": -10.0}, "Ba 5p": {"electrons_per_atom": 6.0, "centre_eV": -12.0, "lower_mark_eV": -12.8, "upper_mark_eV": -10.5}, "Np 6d": {"electrons_per_atom": 2.3, "centre_eV": null, "lower_mark_eV": null, "upper_mark_eV": -1.7}, "Np 5f": {"electrons_per_atom": 3.9, "centre_eV": -0.96, "lower_mark_eV": -1.9, "upper_mark_eV": -0.3}, "S 3p": {"electrons_per_atom": 5.0, "centre_eV": -1.78, "lower_mark_eV": -2.8, "upper_mark_eV": -0.9}}, "shares_within_0.3_eV_of_the_valence_band_top_percent": {"Np 5f": 58, "S 3p": 36, "Ba 5d": 2, "the rest": 3}, "shares_within_0.3_eV_of_the_conduction_band_bottom_percent": {"Np 5f": 84, "S 3p": 11, "Np 6d": 2, "Ba 5d": 1, "the rest": 3}, "shares_of_the_highest_filled_state_percent": {"Np 5f": 50, "S 3p": 48, "the rest": 3}, "shares_of_the_lowest_empty_state_percent": {"Np 5f": 89, "S 3p": 6, "Ba 5d": 2, "the rest": 2}, "other_spins_edge_below_the_valence_band_top_eV": 0.61, "other_spins_edge_above_the_conduction_band_bottom_eV": 0.92, "top_and_bottom_have_opposite_spins": false}, "ground_state": {"method": "r²SCAN+rVV10", "program": "our DFT code", "energy_above_hull_meV_per_atom": 37, "magnetic_order": "ferromagnetic", "kind_of_order_is_decided_in_this_method": false}, "notes_on_the_results": {"notes": ["Part of Np 6d lies far down, among the s bands, which pull its lower mark down to −11.9 eV, and can pull its centre too, which comes out at −3.87 eV, so neither is given as a value.", "The highest energy at which Rb 4p holds most of the states is −9.65 eV, and the next band begins 6.15 eV above that. The highest energy at which Ba 5p holds most of the states is −12.05 eV, with no empty range between that and the next filled states.", "The remaining notes are on the crystal's structure and ground state.", "The magnetic order is undecided, since the lowest states are too close to rank with confidence."]}, "run_times": {"this_property": ["Our DFT code, r²SCAN+rVV10 single point with density of states, 2 runs (8 atoms, 112 k-points, 832-point k-mesh for the density of states, spin-polarised): 52 to 62 s each on 16 vCPUs (Intel Xeon).", "Of these, the runs added for the analysis of the shells (methods run: r²SCAN+rVV10) used 17 vCPU-minutes.", "Of these, the runs added for the analysis of the band edges (methods run: r²SCAN+rVV10) used 14 vCPU-minutes.", "A calculation may also rest on runs that weren't added for it."]}}